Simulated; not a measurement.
{"formula": "AgCd2GaSe4", "space_group": "I-42m", "property": "point defect", "of": {"defect": "Ga vacancy"}, "method": {"name": "HSE06 supercell at one k-point, with the atoms held where r²SCAN+rVV10 left them after a search in PBEsol, and corrected for its size", "program": "VASP 6.6.1, with our DFT code for the band gap and the permittivities, and pydefect 0.10.1 for the correction", "known_error": "This sort of defect wasn't checked systematically, but donors' levels deeper than 0.1 eV were 0.3 eV from measured ones on average, and anion vacancies' 0.5 eV."}, "notes": ["Charges from +3 to −3 were calculated, in a supercell of 48 atoms whose images lie 11.2 Å apart. There, at one mean-value k-point, away from Γ, VASP relaxed 38 defect structures with PBEsol, and then, with r²SCAN+rVV10, the best at each charge that the defect held. A relaxation stops, often at its first step in the second functional, once it is predicted to gain under 4 meV more in the first or 8 meV in the second, and that gain is counted. One that runs out of steps may have up to 50 meV left. The size correction (after Kumagai and Oba) uses a static permittivity of 10.1 to 10.2 by axis.", "The remaining notes are on the crystal's structure and ground state.", "r²SCAN+rVV10 puts Cu's and Ag's filled d levels too high, so such a compound's gap is typically 0.6 to 1.1 eV too narrow, and can close."], "caution": "Some of these results are doubtful; see the notes after them.", "structure": {"cell": {"a": 6.053, "c": 11.533}, "sites": [["Ag", "2a", 0, 0, 0], ["Cd", "4d", 0, 0.5, 0.25], ["Ga", "2b", 0, 0, 0.5], ["Se", "8i", 0.2334, 0.2334, 0.383]], "relaxed_in": "r²SCAN+rVV10", "starting_structure": "a calculated one from the Alexandria database"}, "values": {"host_band_gap_eV": 1.44, "stable_charges": null, "transition_levels": [{"charges": "+3/+2", "above_valence_band_eV": 0.01, "below_conduction_band_eV": 1.43}, {"charges": "+2/+1", "above_valence_band_eV": 0.26, "below_conduction_band_eV": 1.19}, {"charges": "+1/0", "above_valence_band_eV": 0.41, "below_conduction_band_eV": 1.03}, {"charges": "0/-1", "above_valence_band_eV": null, "below_conduction_band_eV": null}, {"charges": "-1/-3", "above_valence_band_eV": null, "below_conduction_band_eV": null}]}, "ground_state": {"method": "r²SCAN+rVV10", "program": "our DFT code", "energy_above_hull_meV_per_atom": 2, "magnetic_order": "none"}, "notes_on_the_results": {"notes": ["VASP then ran HSE06 on seven of the defect's structures and on the perfect cell, with the atoms held. Those are the states that were stable in r²SCAN or might become so, and the hybrid hasn't tested any other charge. The valence-band top is the perfect cell's highest level, moved by r²SCAN's step from its k-point to the true top, and the gap of 1.4 eV is HSE06's by our DFT code.", "A hybrid can put a charge's structures and spins in another order than r²SCAN+rVV10 does, and tends to favour bonds between anions. So any other one that r²SCAN+rVV10 had relaxed was to be repeated too, if by r²SCAN+rVV10's differences of energy it would come within 0.2 eV of being stable in HSE06, or within 0.8 eV where it has more such bonds than r²SCAN+rVV10's choice. That added two runs, at a charge of +1 and −1. For the charge of −1, a state with one more such bond and no unpaired electron lies 0.52 eV below the first one that HSE06 ran, and takes its place. r²SCAN+rVV10 had put it about as low as its own choice.", "The level (+3/+2) lies 0.01 eV above the valence-band top and 1.43 eV below the conduction-band bottom. (+2/+1) lies 0.26 eV above the valence-band top and 1.19 eV below the conduction-band bottom. (+1/0) lies 0.41 eV above the valence-band top and 1.03 eV below the conduction-band bottom.", "At a charge of −3, its 4 nearest Se (at first 2.41 Å away) move about 0.2 Å inwards. At a charge of −1, its 4 nearest Se (at first 2.41 Å away) move by 0.1 to 0.6 Å inwards, and two Se have formed a bond of 2.42 Å. At a charge of 0, with one unpaired electron and 61% of the atoms' spin on two Se, its 4 nearest Se (at first 2.41 Å away) move by 0.2 to 0.6 Å inwards, and two Se have formed a bond of 2.42 Å. At a charge of +1, one Se atom nearby moves 1.9 Å towards the site, and then has 2 Se at 2.41 Å. At a charge of +2, with one unpaired electron and 75% of the atoms' spin on three Se, one Se atom nearby moves 2.5 Å, into the empty site, and then has 3 Se at 2.46 to 2.56 Å. At a charge of +3, one Se atom nearby moves 2.3 Å, into the empty site, and then has 3 Se at 2.41 Å.", "At a charge of −1 or above, the vacancy's holes can bond the anions around it in many ways. So further starting structures brought those anions together, or moved one towards the empty site. The most promising new structures, if any, were also relaxed in r²SCAN+rVV10, and count where it finds them clearly lower. A still lower one isn't ruled out. That near the valence-band top, and at so high a charge, (+3/+2) and (+2/+1) may not lie in the gap at all, given the error of the correction for the cell's size.", "At a charge of +2 and +3 it has in effect become Se on Ga's site beside a vacancy of Se. No barrier to that change was calculated, so a plain vacancy may persist, with other levels. Only the nearest neighbours are listed, so longer bonds may be left out.", "The study in r²SCAN has these doubts, which the hybrid hasn't tested. With the Fermi level at the conduction-band bottom, Cd on Ga's site and a distant vacancy of Cd together cost 1.2 eV less, so there this vacancy may turn into such a pair.", "The charge +1 is stable by only 0.07 eV, which is within this method's error, so it may not be stable at all.", "Separate calculations, on this crystal or similar ones, suggest that, at a charge of −2 or −3, the vacancy may have a lower structure than this search found, in which an atom of another element has left its own site for the empty one. So the values that this is estimated to change most aren't given, and others may be off by some tenths of an eV. The other values and notes are for the structures that were found, which may persist behind a barrier that wasn't calculated."]}, "run_times": {"this_property": ["Our DFT code, r²SCAN single point, 2 runs (8 atoms): 9 s (75 k-points) and 14 s (200 k-points) on 4 vCPUs (AMD EPYC).", "Our DFT code, r²SCAN single point with band energies, 3 runs (8 atoms, 5×5×5 k-mesh): from 10 s (bands at 3 k-points) to 25 s (bands at 70 k-points) on 4 vCPUs (AMD EPYC), summing to 47 s.", "Our DFT code, HSE06 single point with band energies (8 atoms, 75 k-points, bands at 1 k-point): 47 s on 16 vCPUs (AMD EPYC).", "Our DFT code, r²SCAN DFPT Γ-point phonons, permittivity and Born charges with their ground state (8 atoms, 5×5×5 k-mesh, further k-points of its own for the field's response): 67 s on 16 vCPUs (AMD EPYC).", "pydefect, finite-size charge corrections, 58 runs: 2 to 8 s each on 4 vCPUs, summing to 2.3 min.", "Its runs, timed or not, include those on the perfect crystal, and the semilocal search for the defect's structures."]}}